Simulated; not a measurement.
{"formula": "LaScO3", "space_group": "Pnma", "property": "infrared spectrum", "method": {"name": "r²SCAN, from the harmonic vibrations at Γ and the Born charges", "program": "dft", "known_error": "In our tests of r²SCAN on 200 measured infrared and Raman lines of 41 crystals, half of the frequencies were within 1.6% and nine in ten within 7%, soft ones worst, but no intensity was compared with a measurement."}, "notes": ["By symmetry, the optical modes are 7Ag + 5B1g + 7B2g + 5B3g, seen in Raman spectra alone; 9B1u + 7B2u + 9B3u, seen in infrared spectra alone; and 8Au, seen in neither.", "The lines are at their harmonic, transverse frequencies. Stability away from Γ wasn't calculated. Only some are described one by one, mostly the strongest. Intensities are areas, averaged over directions and for a mole of the formula as it's written. A relative one has the largest as 100, and is null where symmetry forbids the line. Brackets give the direction of the field that is absorbed. Only the main shares of the kinetic energy are given. A line with no motion named may still stretch bonds.", "The remaining notes are on the crystal's structure and ground state.", "The gap in r²SCAN is typically 20 to 30% too narrow, by our tests."], "caution": "Some of these results are doubtful; see the notes after them.", "values": {"infrared_active_lines": 25, "strongest_line_cm-1": 323, "its_intensity_km_per_mol": 624, "total_intensity_km_per_mol": 5597, "highest_polar_longitudinal_frequency_cm-1": 653, "lines": [{"frequency_cm-1": 92, "symmetry": "Au", "relative_intensity": null, "raman_active": false, "kinetic_energy": "La 91%"}, {"frequency_cm-1": 138, "symmetry": "B2u (∥ b)", "relative_intensity": 62, "raman_active": false, "kinetic_energy": "O 64%, La 24%"}, {"frequency_cm-1": 158, "symmetry": "B1u (∥ c)", "relative_intensity": 78, "raman_active": false, "kinetic_energy": "O 54%, La 32%"}, {"frequency_cm-1": 167, "symmetry": "B3u (∥ a)", "relative_intensity": 77, "raman_active": false, "kinetic_energy": "O 44%, La 39%, Sc 18%"}, {"frequency_cm-1": 275, "symmetry": "B3u (∥ a)", "relative_intensity": 56, "raman_active": false, "kinetic_energy": "O 52%, Sc 46%"}, {"frequency_cm-1": 292, "symmetry": "B2u (∥ b)", "relative_intensity": 68, "raman_active": false, "kinetic_energy": "Sc 71%, O 26%"}, {"frequency_cm-1": 311, "symmetry": "B2u (∥ b)", "relative_intensity": 91, "raman_active": false, "kinetic_energy": "O 70%, Sc 28%"}, {"frequency_cm-1": 321, "symmetry": "B3u (∥ a)", "relative_intensity": 92, "raman_active": false, "kinetic_energy": "Sc 51%, O 46%"}, {"frequency_cm-1": 323, "symmetry": "B1u (∥ c)", "relative_intensity": 100, "raman_active": false, "kinetic_energy": "O 75%, Sc 24%"}, {"frequency_cm-1": 669, "symmetry": "B3g", "relative_intensity": null, "raman_active": true, "kinetic_energy": "O 100%", "motion": "stretches Sc–O"}], "all_absorbing_lines_cm-1": [105, 107, 138, 158, 167, 187, 226, 252, 275, 277, 292, 311, 312, 321, 323, 353, 358, 383, 414, 440, 459, 471, 477, 501, 530], "their_relative_intensities": [3, 2, 62, 78, 77, 6, 2, 7, 56, 41, 68, 91, 11, 92, 100, 56, 17, 5, 9, 0, 0, 46, 40, 25, 2]}, "structure": {"cell": {"a": 5.795, "b": 8.097, "c": 5.678}, "sites": [["La", "4c", 0.0439, 0.25, 0.4891], ["Sc", "4a", 0, 0, 0], ["O", "4c", 0.4678, 0.25, 0.5979], ["O", "8d", 0.2041, 0.5521, 0.7042]], "relaxed_in": "r²SCAN", "starting_structure": "a measured one from the Crystallography Open Database"}, "ground_state": {"method": "r²SCAN", "program": "dft", "energy_above_hull_meV_per_atom": 0, "magnetic_order": "none"}, "notes_on_the_results": {"notes": ["The second strongest line, at 321 cm⁻¹, is 92% as strong as the strongest, so a small error could make them change places.", "The Born charges, as means over directions and each element's atoms, are 4.17 for La, 4.00 for Sc and −2.72 for O."]}, "run_times": {"this_property": ["r²SCAN DFPT Γ-point phonons, permittivity and Born charges with their ground state (20 atoms, 36 k-points, 144-point k-mesh for the field's response in a reduced basis): 4.0 min on 16 vCPUs (AMD EPYC)."]}}